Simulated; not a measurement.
{"formula": "K3MoF6", "space_group": "Fm-3m", "property": "dielectric response", "method": {"name": "r²SCAN+U (U = 2.7 eV on Mo) finite displacements for the vibrations and the Born charges, by forces and Berry phases, and HSE06 perturbation theory for the electronic permittivity, at 0 K, in its magnetic order", "program": "our DFT code", "known_error": "In our tests of this method on magnetic insulators in which HSE06 gave a value, most of them with a U, the electronic permittivity was typically 5% from the measured one (12 crystals, whose mean errors reached 10%), and the static one typically 7% (15, many measured at room temperature, whose mean errors reached 21%), but no tested crystal had a moment on a 4d or 5d metal."}, "notes": ["Perturbation theory here doesn't take r²SCAN with spin, so the electronic permittivity is HSE06's, on the same structure.", "The indices and the reflectance, at normal incidence, hold well below the gap and above the vibrations, and the polarisability is by Clausius and Mossotti's relation.", "Tensors have x along a and y in the plane of a and b, and a Born tensor is that of the atom at its site's listed position, with a row for each direction of the field. An element's sites are numbered in the structure's order.", "The listed frequencies are harmonic, at Γ and transverse, with each degenerate set given once, and a negative one is imaginary. Stability away from Γ wasn't calculated.", "The remaining notes are on the crystal's structure and ground state.", "A real form can lie above another if it is made at high pressure or temperature. DFT can also misrank two forms, as r²SCAN puts rutile above anatase, and hcp Co above bcc.", "The gap in r²SCAN+U may be too narrow, but a U on Mo or W can also open a gap in a crystal that is really a metal.", "r²SCAN+U can choose the wrong magnetic order, or give one to a crystal that really has none."], "caution": "The crystal's structure or ground state is in some doubt; see the notes after the results.", "structure": {"cell": {"a": 9.019}, "sites": [["K", "4a", 0, 0, 0], ["K", "8c", 0.25, 0.25, 0.25], ["Mo", "4b", 0.5, 0.5, 0.5], ["F", "24e", 0.2724, 0, 0]], "relaxed_in": "r²SCAN+U (U = 2.7 eV on Mo)", "starting_structure": "a calculated one from the Materials Project"}, "values": {"static_permittivity": null, "electronic_permittivity": 1.98, "ionic_permittivity": null, "refractive_index": 1.41, "principal_refractive_indices": [1.408, 1.408, 1.408], "birefringence": 0.0, "reflectance_below_the_gap": 0.029, "electronic_polarisability_Å3_per_formula_unit": 10.8, "static_permittivity_tensor": null, "electronic_permittivity_tensor": [[1.98, 0, 0], [0, 1.98, 0], [0, 0, 1.98]], "born_charges_e": [{"site": "K1", "mean": 1.24}, {"site": "K2", "mean": 1.18}, {"site": "Mo", "mean": 2.9}, {"site": "F", "mean": -1.09, "tensor": [[-1.82, 0, 0], [0, -0.72, 0], [0, 0, -0.72]]}], "infrared_active_frequencies_cm-1": [-48, 170, 245, 493], "permittivity_that_each_adds": null, "other_optical_frequencies_cm-1": [-105, -52, 124, 168, 478, 556], "highest_polar_longitudinal_frequency_cm-1": 559}, "ground_state": {"method": "r²SCAN+U", "program": "our DFT code", "energy_above_hull_meV_per_atom": 55, "magnetic_order": "ferromagnetic", "kind_of_order_is_decided_in_this_method": false}, "repeats": [{"of": "the dielectric response", "report": ["Where the record gives no value, any figure that this repeat has for it isn't a value either.", "The electronic permittivity wasn't repeated. ", "VASP calculated the Born charges from Berry phases, and the vibrations at Γ from displacements, in r²SCAN+U, for the crystal as our DFT code relaxed it, in its magnetic order.", "Born charges in e, as means over directions: K1 +1.24, K2 +1.18, Mo +2.88, F −1.08 (principal values −1.77, −0.73 and −0.73).", "Optical vibrations at Γ, without the longitudinal shift, in cm⁻¹: 105i (×3), 53i (×3), 51i* (×3), 125 (×3), 171 (×3), 172* (×3), 245* (×3), 481 (×2), 501* (×3), 557. Those marked * are infrared-active. The lowest one's kinetic energy is 100% F, and the highest one's 100% F.", "A vibration at Γ is imaginary, at 105i cm⁻¹, so in r²SCAN+U the crystal would distort, unless zero-point motion or heat holds it. The ions' response is given only at a minimum.", "VASP gives no static permittivity."]}], "notes_on_the_results": {"notes": ["The static permittivity is too unsure to count as a result. A vibration at Γ is imaginary, at 105i cm⁻¹, so in r²SCAN+U the crystal would distort, unless zero-point motion or heat holds it. The ions' response holds only at a minimum. Moving the atoms along the vibration at 105i cm⁻¹ would lower the space group to I4/m, R-3 or C2/m, or further, depending on how its components are combined. From the electrons and the real vibrations alone, the static permittivity would be 2.89. That leaves out a polar vibration that came out imaginary or at zero, so a real crystal's value may be far higher for a field along that vibration's dipole.", "The lowest optical vibration's kinetic energy is 100% F, and the highest one's 100% F.", "The structure's symmetry forbids piezoelectricity.", "For comparison, the crystal was relaxed again and calculated wholly in PBEsol, with a U of 4.38 eV on Mo. Its volume there is 0.1% smaller. Its gap on the k-mesh is then 3.28 eV. That gives a mean electronic permittivity of 2.10 and no firm static one, with the lowest vibration at 103i cm⁻¹. That relaxation, and any run in PBEsol with phonons or Berry phases, count in this record's times, but not in its values.", "The remaining notes are on the crystal's structure and ground state.", "The crystal lies 55 meV per atom above another structure of this formula, one from our own calculations in space group P2_1/c.", "The magnetic order is undecided, since the lowest states are too close to rank with confidence.", "The gap depends on the order: in r²SCAN+U and on the same k-points, another state, with opposed spins and no net moment, has a gap that is 0.08 eV wider."]}, "run_times": {"this_property": ["Our DFT code, r²SCAN+U finite-difference Γ-point phonons with their ground state (10 atoms, 4×4×4 k-mesh, spin-polarised): 33 s on 16 vCPUs (AMD EPYC).", "Our DFT code, r²SCAN+U single point with Berry-phase polarisation, 7 runs (10 atoms, 4×4×4 k-mesh, spin-polarised): 4 to 16 s each on 4 vCPUs (AMD EPYC), summing to 57 s.", "Our DFT code, HSE06 single point (10 atoms, 16 k-points, spin-polarised): 8 s on 16 vCPUs (AMD EPYC).", "Our DFT code, HSE06 DFPT permittivity and Born charges with their ground state (10 atoms, 16 k-points, further k-points of its own for the field's response, spin-polarised): 60 s on 16 vCPUs (AMD EPYC).", "Our DFT code, PBEsol+U single point, 2 runs (10 atoms, spin-polarised): 8 s (4×4×4 k-mesh) and 9 s (6×6×6 k-mesh) on 4 vCPUs (AMD EPYC).", "Our DFT code, PBEsol+U relaxation (10 atoms, 4×4×4 k-mesh, spin-polarised, 4 steps): 9 s on 4 vCPUs (AMD EPYC).", "Our DFT code, PBEsol+U single point with band energies, 2 runs (10 atoms, 6×6×6 k-mesh, spin-polarised): 11 s (bands at 16 k-points) and 15 s (bands at 32 k-points) on 4 vCPUs (AMD EPYC).", "Our DFT code, PBEsol+U DFPT Γ-point phonons, permittivity and Born charges with their ground state (10 atoms, 4×4×4 k-mesh, further k-points of its own for the field's response, spin-polarised): 24 s on 16 vCPUs (AMD EPYC).", "Together these used 41 vCPU-minutes."]}}